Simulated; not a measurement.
{"formula": "Nb2Pd9Sb", "space_group": "P4/mmm", "property": "relaxed structure and formation energy", "method": {"name": "r²SCAN", "program": "dft", "known_error": "On alloys and other crystals with few anions or none in our tests, it missed measured formation enthalpies by 0.05 eV per atom and volumes by 1.5% on average. Its competing phases and elements may have used any of our builds. Put on one zero, their energies agreed within 0.13 meV per atom in nine of ten, but about one magnetic run in fifty ended in another state."}, "notes": ["A learned potential took the relaxation's first steps, and DFT finished it. No distortion of lower symmetry was looked for, except any that an order of spins or orbitals brings, so the crystal may be unstable against one.", "The values with spin–orbit coupling rest on a further run, with no atom moved. All the others leave it out.", "The hull is built from a list of measured and predicted phases of these elements, in the same method. Most of those were relaxed by a learned potential and then loosely by DFT, which in a few left the potential's cell as it was.", "In our tests the cohesive energies of 22 transition metals missed by 0.4 eV per atom on average, and a compound carries its elements' errors in proportion.", "The states at the Fermi level are averaged over about 0.1 eV.", "A label such as Pd1 counts that element's sites, in the structure's order.", "The formation energy is relative to bcc Nb, fcc Pd (ferromagnetic in r²SCAN, unlike the real metal; the moments lower that metal by about 10 meV per Pd atom) and rhombohedral Sb.", "Our list of phases has no other structure of this formula, so none was compared."], "values": {"formation_energy_eV_per_atom": -0.375, "energy_above_hull_meV_per_atom": 63, "cohesive_energy_eV_per_atom": 4.73, "band_gap_eV": 0.0, "states_at_fermi_level_per_eV_per_atom": 0.47, "unenhanced_sommerfeld_coefficient_mJ_per_K2_per_mol_of_atoms": 1.11, "density_g_per_cm3": 11.15, "volume_Å3_per_atom": 15.71, "magnetic_order": "none", "formation_energy_with_spin_orbit_eV_per_atom": -0.373, "band_gap_with_spin_orbit_eV": 0.0, "states_at_fermi_level_with_spin_orbit_per_eV_per_atom": 0.46, "dimensions_of_bonding": 3, "is_polar": false, "nearest_neighbours_Å": {"Nb–Pd": 2.69, "Pd–Pd": 2.75, "Pd–Sb": 2.8}, "neighbours": {"Nb": "12 Pd (4 at 2.69, 4 at 2.80 and 4 at 2.83 Å) [cuboctahedron]", "Pd1": "4 Sb at 2.80 Å and 8 Pd at 2.94 Å [cuboctahedron]", "Pd2": "8 Pd (4 at 2.75 and 4 at 2.80 Å) and 4 Nb at 2.83 Å [cuboctahedron]", "Pd3": "8 Pd (4 at 2.75 and 4 at 2.77 Å) and 4 Nb at 2.80 Å [cuboctahedron]", "Pd4": "2 Nb at 2.69 Å, 8 Pd (2 at 2.77, 4 at 2.80 and 2 at 2.94 Å) and 2 Sb at 2.94 Å [cuboctahedron]", "Sb": "12 Pd (4 at 2.80 and 8 at 2.94 Å) [cuboctahedron]"}, "shortest_distances_of_other_pairs_Å": {"Nb–Nb": 3.96, "Sb–Sb": 3.96, "Nb–Sb": 3.99}, "lowest_mixture_of_other_formulas": [{"formula": "NbPd3", "space_group": "Pmmn", "share_of_atoms": 0.643, "formation_energy_eV_per_atom": -0.442, "structure_is_from": "the Materials Project"}, {"formula": "Pd20Sb7", "space_group": "R-3", "share_of_atoms": 0.321, "formation_energy_eV_per_atom": -0.439, "structure_is_from": "the Materials Project"}, {"formula": "NbPd5", "space_group": "Cmmm", "share_of_atoms": 0.036, "formation_energy_eV_per_atom": -0.357, "structure_is_from": "Alexandria"}], "energy_above_that_mixture_meV_per_atom": 63}, "structure": {"cell": {"a": 3.958, "c": 12.036}, "sites": [["Nb", "2g", 0, 0, 0.3313], ["Pd", "1c", 0.5, 0.5, 0], ["Pd", "2e", 0, 0.5, 0.5], ["Pd", "2h", 0.5, 0.5, 0.3409], ["Pd", "4i", 0, 0.5, 0.1802], ["Sb", "1a", 0, 0, 0]], "relaxed_in": "r²SCAN", "before_relaxation": {"source": "a calculated one from the Alexandria database", "space_group": "P4/mmm", "cell": {"a": 3.993, "c": 12.143}, "sites": [["Nb", "2g", 0, 0, 0.3312], ["Pd", "1c", 0.5, 0.5, 0], ["Pd", "2e", 0, 0.5, 0.5], ["Pd", "2h", 0.5, 0.5, 0.3405], ["Pd", "4i", 0, 0.5, 0.1794], ["Sb", "1a", 0, 0, 0]]}}, "notes_on_the_results": {"notes": ["No lower state came from starting with parallel or opposed spins."]}, "run_times": {"relaxation_and_ground_state": ["The learned potential PET-MAD, first guess at the structure, which DFT may not use (12 atoms): 18 s on 4 vCPUs (AMD EPYC).", "r²SCAN single point, 10 runs (12 atoms): from 19 s (50 k-points, spin-polarised) to 63 s (243 k-points, spin-polarised, light settings) on 4 vCPUs (Intel Xeon), summing to 5.3 min.", "r²SCAN single point, 4 runs (24 atoms, spin-polarised, light settings): from 10 s (100 k-points) to 14 s (128 k-points) on 16 vCPUs (AMD EPYC), summing to 47 s.", "r²SCAN relaxation (12 atoms, 196 k-points, 5 steps): 6 s on 16 vCPUs (AMD EPYC).", "r²SCAN single point with band energies (12 atoms, 256 k-points, bands at 126 k-points): 20 s on 16 vCPUs (Intel Xeon).", "r²SCAN single point with density of states (12 atoms, 128 k-points, 1,024-point k-mesh for the density of states): 9 s on 16 vCPUs (AMD EPYC).", "r²SCAN+SOC single point with density of states (12 atoms, 128 k-points, 1,024-point k-mesh for the density of states): 29 s on 16 vCPUs (Intel Xeon).", "Together these used 52 vCPU-minutes."]}}